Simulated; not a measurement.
{"series": "Exchange of X in TeX2 with NH3, in the gas", "what_changes": "the ligand X", "about": "These values are gathered from the members' own records, and the series may have further members that aren't given here. A pair of members is compared in the methods that have both. The methods disagree on it if two put it in opposite orders, each by more than any stated margin, and it's otherwise too close to tell if one is within that margin. Signs are counted likewise. A percentage is null where the mean size is within the margin. Agreement between methods doesn't show that they're right.", "quantities": [{"quantity": "the reaction's enthalpy at 298 K, in kJ/mol", "methods_and_checks": ["Single points, in Gaussian bases, on PBE0-D3(BJ) structures, with shared vibrational and spin–orbit terms. CCSD(T) is in a triple-zeta basis, with MP2's correction to quadruple zeta. A member may never have been made. The check that follows covers only the members that are marked as within it. On 30 measured exchange enthalpies (nearly all the mean, per ligand, of replacing all of a centre's halides, methyls or hydrides with HF or water), ωB97M-V is off by a mean of 5 kJ/mol (11%), and passes the marks that were set beforehand."], "members": [{"member": "TeMe2 (X = Me)", "ωB97M-V": 11.0, "PBE0-D3(BJ)": 13.1, "r²SCAN-D4": 8.1, "ωB97M(2)": 10.8, "CCSD(T)": 12.9}, {"member": "TeEt2 (X = Et)", "ωB97M-V": 17.6, "PBE0-D3(BJ)": 19.9, "r²SCAN-D4": 15.7, "ωB97M(2)": 18.4, "CCSD(T)": 21.5}, {"member": "Te(iPr)2 (X = iPr, isopropyl)", "ωB97M-V": 20.8, "PBE0-D3(BJ)": 22.6, "r²SCAN-D4": 19.0, "ωB97M(2)": 23.0, "CCSD(T)": 26.5}, {"member": "Te(tBu)2 (X = tBu, tert-butyl)", "ωB97M-V": 9.9, "PBE0-D3(BJ)": 11.4, "r²SCAN-D4": 7.4, "ωB97M(2)": 12.7, "CCSD(T)": 17.0}, {"member": "Te(SiMe3)2 (X = SiMe3, trimethylsilyl)", "ωB97M-V": 133.3, "PBE0-D3(BJ)": 141.9, "r²SCAN-D4": 133.5, "ωB97M(2)": 135.0, "CCSD(T)": 135.7}, {"member": "TeF2 (X = F)", "ωB97M-V": -7.7, "PBE0-D3(BJ)": -14.9, "r²SCAN-D4": -6.3, "ωB97M(2)": -10.4, "CCSD(T)": -17.0}, {"member": "TeCl2 (X = Cl)", "ωB97M-V": 31.2, "PBE0-D3(BJ)": 33.0, "r²SCAN-D4": 32.0, "ωB97M(2)": 27.9, "CCSD(T)": 28.1}, {"member": "TeBr2 (X = Br)", "ωB97M-V": 54.4, "PBE0-D3(BJ)": 59.1, "r²SCAN-D4": 56.1, "ωB97M(2)": 54.3, "CCSD(T)": 53.2}, {"member": "TeI2 (X = I)", "ωB97M-V": 80.3, "PBE0-D3(BJ)": 87.2, "r²SCAN-D4": 82.2, "ωB97M(2)": 82.3, "CCSD(T)": 81.9}, {"member": "Te(NMe2)2 (X = NMe2, dimethylamido)", "ωB97M-V": 9.5, "PBE0-D3(BJ)": 10.5, "r²SCAN-D4": 10.3, "ωB97M(2)": 12.9, "CCSD(T)": 14.2}, {"member": "Te(NEtMe)2 (X = NEtMe, ethylmethylamido)", "ωB97M-V": 7.9, "PBE0-D3(BJ)": 9.8, "r²SCAN-D4": 8.8, "ωB97M(2)": 11.2, "CCSD(T)": 13.0}, {"member": "Te(NEt2)2 (X = NEt2, diethylamido)", "ωB97M-V": 5.9, "PBE0-D3(BJ)": 5.6, "r²SCAN-D4": 5.0, "ωB97M(2)": 9.1, "CCSD(T)": 12.4}, {"member": "Te(OMe)2 (X = OMe, methoxo)", "ωB97M-V": 5.2, "PBE0-D3(BJ)": 1.8, "r²SCAN-D4": 8.6, "ωB97M(2)": 8.2, "CCSD(T)": 6.7}, {"member": "Te(OEt)2 (X = OEt, ethoxo)", "ωB97M-V": 8.9, "PBE0-D3(BJ)": 6.3, "r²SCAN-D4": 12.1, "ωB97M(2)": 11.6, "CCSD(T)": 11.0}, {"member": "Te(OiPr)2 (X = OiPr, isopropoxo)", "ωB97M-V": 11.4, "PBE0-D3(BJ)": 8.0, "r²SCAN-D4": 14.0, "ωB97M(2)": 15.4, "CCSD(T)": 14.5}, {"member": "Te(OtBu)2 (X = OtBu, tert-butoxo)", "ωB97M-V": 9.5, "PBE0-D3(BJ)": 6.6, "r²SCAN-D4": 12.4, "ωB97M(2)": 13.4, "CCSD(T)": 12.7}], "agreement": {"margin": 4.0, "all methods": {"on_each_member's_sign": {"agree": 15, "disagree": 0, "too_close_to_tell": 1}, "on_each_pair's_order": {"agree": 80, "disagree": 4, "too_close_to_tell": 36}}, "PBE0-D3(BJ) against ωB97M-V": {"on_each_member's_sign": {"agree": 15, "disagree": 0, "too_close_to_tell": 1}, "on_each_pair's_order": {"agree": 89, "disagree": 0, "too_close_to_tell": 31}, "mean_difference": 0.8, "mean_absolute_difference_as_percent_of_the_mean_size": 12.3, "mean_absolute_difference_in_changes_between_members_as_percent_of_their_mean_size": 14.0}, "r²SCAN-D4 against ωB97M-V": {"on_each_member's_sign": {"agree": 16, "disagree": 0}, "on_each_pair's_order": {"agree": 82, "disagree": 0, "too_close_to_tell": 38}, "mean_difference": 0.612, "mean_absolute_difference_as_percent_of_the_mean_size": 7.0, "mean_absolute_difference_in_changes_between_members_as_percent_of_their_mean_size": 7.3}, "ωB97M(2) against ωB97M-V": {"on_each_member's_sign": {"agree": 16, "disagree": 0}, "on_each_pair's_order": {"agree": 87, "disagree": 0, "too_close_to_tell": 33}, "mean_difference": 1.67, "mean_absolute_difference_as_percent_of_the_mean_size": 9.3, "mean_absolute_difference_in_changes_between_members_as_percent_of_their_mean_size": 7.4}, "CCSD(T) against ωB97M-V": {"on_each_member's_sign": {"agree": 16, "disagree": 0}, "on_each_pair's_order": {"agree": 87, "disagree": 0, "too_close_to_tell": 33}, "mean_difference": 2.2, "mean_absolute_difference_as_percent_of_the_mean_size": 14.7, "mean_absolute_difference_in_changes_between_members_as_percent_of_their_mean_size": 13.0}}}, {"quantity": "the saddle point's enthalpy over the separate reactants at 298 K, in kJ/mol", "methods_and_checks": ["Single points, in Gaussian bases, on PBE0-D3(BJ) structures, with shared vibrational and spin–orbit terms. CCSD(T) is in a triple-zeta basis, with MP2's correction to quadruple zeta. A member may never have been made. The check that follows covers only the members that are marked as within it. A check on 9 measured activation energies (of β-hydride elimination from alkyls of B, Al and Ga, and of the decay of SiH4, Si2H6 and GeH4) missed its marks, as only 5 gave a saddle in PBE0. With ωB97M-V added for such saddles, 9 of the same cases give one, and ωB97M-V is off by a mean of 10 kJ/mol (6.3%), and most on Si2H6, whose saddle lies under its products. Its changes between like molecules are 83% off, and too few are clear for a verdict. Any complex of the two reactants isn't calculated here. Where a Lewis acid meets a base such as NH3 or H2O, the barrier from their complex can be higher by 100 kJ/mol or more."], "members": [{"member": "TeMe2 (X = Me)", "ωB97M-V": 280.3, "PBE0-D3(BJ)": 261.4, "r²SCAN-D4": 250.7, "ωB97M(2)": 285.3, "CCSD(T)": 282.0}, {"member": "TeEt2 (X = Et)", "ωB97M-V": 290.5, "PBE0-D3(BJ)": 269.5, "r²SCAN-D4": 257.6, "ωB97M(2)": 294.8, "CCSD(T)": 291.2}, {"member": "Te(iPr)2 (X = iPr, isopropyl)", "ωB97M-V": 248.9, "PBE0-D3(BJ)": 228.7, "r²SCAN-D4": 222.2, "ωB97M(2)": 252.9, "CCSD(T)": 252.4}, {"member": "Te(tBu)2 (X = tBu, tert-butyl)", "ωB97M-V": 241.6, "PBE0-D3(BJ)": 219.7, "r²SCAN-D4": 212.1, "ωB97M(2)": 244.6, "CCSD(T)": 244.2}, {"member": "Te(SiMe3)2 (X = SiMe3, trimethylsilyl)", "ωB97M-V": 319.2, "PBE0-D3(BJ)": 295.1, "r²SCAN-D4": 288.5, "ωB97M(2)": 320.9, "CCSD(T)": 316.0}, {"member": "TeF2 (X = F)", "ωB97M-V": 63.1, "PBE0-D3(BJ)": 49.2, "r²SCAN-D4": 45.5, "ωB97M(2)": 65.4, "CCSD(T)": 63.1}, {"member": "TeCl2 (X = Cl)", "note": "In enthalpy the saddle lies below the separate products, so parting those takes more than this barrier.", "ωB97M-V": 19.1, "PBE0-D3(BJ)": 8.5, "r²SCAN-D4": 5.3, "ωB97M(2)": 17.4, "CCSD(T)": 17.7}, {"member": "TeBr2 (X = Br)", "ωB97M-V": 110.6, "PBE0-D3(BJ)": 97.7, "r²SCAN-D4": 92.5, "ωB97M(2)": 112.2, "CCSD(T)": 112.9}, {"member": "TeI2 (X = I)", "note": "PBE0-D3(BJ) gave no saddle here that could be followed down to both sides, so for this barrier the structures and vibrations of the saddle and the reactants are ωB97M-V's. In enthalpy the saddle lies below the separate products, so parting those takes more than this barrier.", "ωB97M-V": 72.4, "PBE0-D3(BJ)": 62.7, "r²SCAN-D4": 57.0, "ωB97M(2)": 71.6, "CCSD(T)": 70.8}, {"member": "Te(NMe2)2 (X = NMe2, dimethylamido)", "ωB97M-V": 79.5, "PBE0-D3(BJ)": 61.8, "r²SCAN-D4": 55.1, "ωB97M(2)": 79.6, "CCSD(T)": 77.2}, {"member": "Te(NEtMe)2 (X = NEtMe, ethylmethylamido)", "ωB97M-V": 77.7, "PBE0-D3(BJ)": 61.3, "r²SCAN-D4": 54.3, "ωB97M(2)": 77.5, "CCSD(T)": 75.3}, {"member": "Te(NEt2)2 (X = NEt2, diethylamido)", "ωB97M-V": 76.9, "PBE0-D3(BJ)": 59.8, "r²SCAN-D4": 54.7, "ωB97M(2)": 77.2, "CCSD(T)": 75.9}, {"member": "Te(OMe)2 (X = OMe, methoxo)", "ωB97M-V": 72.5, "PBE0-D3(BJ)": 59.5, "r²SCAN-D4": 55.4, "ωB97M(2)": 75.8, "CCSD(T)": 73.9}, {"member": "Te(OEt)2 (X = OEt, ethoxo)", "ωB97M-V": 76.1, "PBE0-D3(BJ)": 63.8, "r²SCAN-D4": 59.4, "ωB97M(2)": 78.7, "CCSD(T)": 77.0}, {"member": "Te(OiPr)2 (X = OiPr, isopropoxo)", "ωB97M-V": 80.2, "PBE0-D3(BJ)": 67.4, "r²SCAN-D4": 64.7, "ωB97M(2)": 84.5, "CCSD(T)": 81.9}, {"member": "Te(OtBu)2 (X = OtBu, tert-butoxo)", "ωB97M-V": 89.9, "PBE0-D3(BJ)": 77.7, "r²SCAN-D4": 74.9, "ωB97M(2)": 94.1, "CCSD(T)": 91.1}], "agreement": {"margin": 4.0, "all methods": {"on_each_member's_sign": {"agree": 16, "disagree": 0}, "on_each_pair's_order": {"agree": 101, "disagree": 0, "too_close_to_tell": 19}}, "PBE0-D3(BJ) against ωB97M-V": {"on_each_member's_sign": {"agree": 16, "disagree": 0}, "on_each_pair's_order": {"agree": 101, "disagree": 0, "too_close_to_tell": 19}, "mean_difference": -15.9, "mean_absolute_difference_as_percent_of_the_mean_size": 11.6, "mean_absolute_difference_in_changes_between_members_as_percent_of_their_mean_size": 4.8}, "r²SCAN-D4 against ωB97M-V": {"on_each_member's_sign": {"agree": 16, "disagree": 0}, "on_each_pair's_order": {"agree": 102, "disagree": 0, "too_close_to_tell": 18}, "mean_difference": -21.8, "mean_absolute_difference_as_percent_of_the_mean_size": 15.9, "mean_absolute_difference_in_changes_between_members_as_percent_of_their_mean_size": 7.1}, "ωB97M(2) against ωB97M-V": {"on_each_member's_sign": {"agree": 16, "disagree": 0}, "on_each_pair's_order": {"agree": 105, "disagree": 0, "too_close_to_tell": 15}, "mean_difference": 2.12, "mean_absolute_difference_as_percent_of_the_mean_size": 1.8, "mean_absolute_difference_in_changes_between_members_as_percent_of_their_mean_size": 2.3}, "CCSD(T) against ωB97M-V": {"on_each_member's_sign": {"agree": 16, "disagree": 0}, "on_each_pair's_order": {"agree": 105, "disagree": 0, "too_close_to_tell": 15}, "mean_difference": 0.256, "mean_absolute_difference_as_percent_of_the_mean_size": 1.3, "mean_absolute_difference_in_changes_between_members_as_percent_of_their_mean_size": 2.2}}}]}